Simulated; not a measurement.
{"formula": "Tl2HgBr4", "space_group": "C2/m", "property": "spin–orbit splittings at the band edges", "method": {"name": "r²SCAN with spin–orbit coupling", "program": "dft", "known_error": "In our tests on 11 semiconductors with no atom heavier than tellurium, r²SCAN's split-off energies were typically 5% under the measured ones (in Carrier and Wei, arXiv:cond-mat/0403409), while its gaps are usually too narrow, and its spin splittings have had only one test against measurement (Sakano et al., arXiv:1205.3005)."}, "notes": ["The bands, and so the gap, were made self-consistent with spin–orbit coupling, with no atom moved.", "The crystal has an inversion, which with time reversal keeps every level twofold, so no band's spins are split.", "Coordinates of k are in the reciprocal axes of the conventional cell.", "The remaining notes are on the crystal's structure and ground state.", "Without spin–orbit coupling, the gap in r²SCAN+rVV10 of a halide of Tl or Pb is typically about 10% too narrow."], "caution": "The crystal's structure or ground state is in some doubt; see the notes after the results.", "values": {"r²SCAN_gap_without_the_coupling_eV": 2.25, "r²SCAN_gap_with_the_coupling_eV": 2.17, "valence_top_at": "zone-boundary point k = (1, 0, 0)", "conduction_bottom_at": "zone-boundary point k = (1, 0, 0)", "valence_spin_splitting_meV": 0, "valence_spin_splitting_coefficient_α_eV_Å": 0, "conduction_spin_splitting_meV": 0, "conduction_spin_splitting_coefficient_α_eV_Å": 0}, "structure": {"cell": {"a": 13.297, "b": 4.502, "c": 8.589, "beta": 118.85}, "sites": [["Tl", "4i", 0.3487, 0, 0.3104], ["Hg", "2a", 0, 0, 0], ["Br", "4i", 0.0532, 0, 0.333], ["Br", "4i", 0.3345, 0, 0.9245]], "relaxed_in": "r²SCAN+rVV10", "starting_structure": "a calculated one from the Alexandria database"}, "ground_state": {"method": "r²SCAN+rVV10", "program": "dft", "energy_above_hull_meV_per_atom": 27, "magnetic_order": "none"}, "notes_on_the_results": {"notes": ["Without the coupling, neither edge is a threefold level that lies clear of the other bands, so no split-off energy is given.", "The remaining notes are on the crystal's structure and ground state.", "The crystal's strongest bonds, judged by their lengths, formed layers before its relaxation, and now form a three-dimensional network."]}, "run_times": {"this_property": ["r²SCAN single point, 2 runs (7 atoms): 5 s (45 k-points) and 8 s (192 k-points) on 4 vCPUs (AMD EPYC).", "r²SCAN single point with band energies, 2 runs (7 atoms, 45 k-points): 5 s (bands at 5 k-points) and 9 s (bands at 89 k-points) on 4 vCPUs (AMD EPYC).", "r²SCAN+SOC single point with band energies (7 atoms, 45 k-points, with a search for the band edges over many further k-points): 5 s on 16 vCPUs (AMD EPYC).", "Together these used 3.1 vCPU-minutes."]}}